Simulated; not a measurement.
{"formula": "C19H20Ru", "space_group": "P-1", "property": "Bader charges", "method": {"name": "r²SCAN+rVV10, with Bader's analysis of the density", "program": "our DFT code", "known_error": "In our tests on over 100 crystals, our DFT code's and VASP's mean charges of an element differed by 0.01 e in the median, and by about 0.3 e at most, in perchlorates, where our DFT code's match a calculation with all the electrons."}, "notes": ["Sites are numbered by element in the order of the structure's list, and are given only where an element's atoms differ by 0.05 e or more.", "A Bader charge is not an oxidation state: in a salt it's usually smaller, and in an alloy it also counts how the atoms share the space.", "Our own script averages the atoms' charges, and gives any maximum of the density on a bond between two like atoms of a non-metal or metalloid to those atoms.", "The remaining notes are on the crystal's structure and ground state.", "In a crystal of molecules, the gap in r²SCAN+rVV10 was typically 35 to 45% narrower than by G₀W₀ in our tests."], "structure": {"cell": {"a": 7.247, "b": 9.974, "c": 10.543, "alpha": 109.13, "beta": 93.66, "gamma": 107.75}, "sites": [["Ru", "2i", 0.2387, 0.0573, 0.2934], ["C", "2i", 0.0279, 0.1769, 0.376], ["C", "2i", 0.0343, 0.8885, 0.1166], ["C", "2i", 0.0431, 0.2577, 0.8589], ["C", "2i", 0.1231, 0.2357, 0.2826], ["C", "2i", 0.1381, 0.7141, 0.1925], ["C", "2i", 0.1409, 0.174, 0.4882], ["C", "2i", 0.2242, 0.9349, 0.0815], ["C", "2i", 0.2522, 0.6875, 0.0749], ["C", "2i", 0.2611, 0.8558, 0.3149], ["C", "2i", 0.2539, 0.565, 0.6424], ["C", "2i", 0.3324, 0.312, 0.3096], ["C", "2i", 0.3478, 0.2269, 0.5044], ["C", "2i", 0.3581, 0.8401, 0.0636], ["C", "2i", 0.3442, 0.6349, 0.559], ["C", "2i", 0.3673, 0.5532, 0.7492], ["C", "2i", 0.4307, 0.3852, 0.226], ["C", "2i", 0.4476, 0.3043, 0.4214], ["C", "2i", 0.4498, 0.9529, 0.3102], ["C", "2i", 0.4656, 0.0756, 0.8193], ["H", "2i", 0.0361, 0.2312, 0.1925], ["H", "2i", 0.0754, 0.0697, 0.9157], ["H", "2i", 0.0692, 0.1256, 0.5582], ["H", "2i", 0.0953, 0.6153, 0.2231], ["H", "2i", 0.1314, 0.8713, 0.6424], ["H", "2i", 0.1313, 0.353, 0.9521], ["H", "2i", 0.1393, 0.2469, 0.7831], ["H", "2i", 0.0943, 0.518, 0.6257], ["H", "2i", 0.1486, 0.6095, -0.0194], ["H", "2i", 0.2519, 1.0132, 0.0276], ["H", "2i", 0.233, 0.8516, 0.414], ["H", "2i", 0.2584, 0.6436, 0.4757], ["H", "2i", 0.2942, 0.4966, 0.8134], ["H", "2i", 0.3434, 0.3911, 0.1418], ["H", "2i", 0.3607, 0.6359, 0.0918], ["H", "2i", 0.4063, 0.8234, 0.9649], ["H", "2i", 0.3666, 0.141, 0.8232], ["H", "2i", 0.3785, 0.9675, 0.8257], ["H", "2i", 0.436, 0.2175, 0.5859], ["H", "2i", 0.4448, 0.9844, 0.5944]], "relaxed_in": "r²SCAN+rVV10", "starting_structure": "a measured one from the Crystallography Open Database"}, "values": {"mean_charges_e": {"Ru": 0.68, "C": -0.06, "H": 0.02}, "charges_of_unlike_sites_e": {"C1": -0.1, "C2": -0.14, "C3": 0.03, "C4": -0.14, "C5": 0.06, "C6": -0.1, "C7": -0.16, "C8": 0.02, "C9": -0.15, "C10": -0.03, "C11": -0.06, "C12": -0.13, "C13": 0.05, "C14": -0.03, "C15": -0.03, "C16": -0.03, "C17": -0.06, "C18": -0.15, "C19": 0.03, "H1": 0.07, "H2": 0.02, "H3": 0.09, "H4": -0.02, "H5": 0.07, "H6": -0.03, "H7": -0.01, "H8": 0.04, "H9": -0.01, "H10": 0.01, "H11": 0.0, "H12": 0.04, "H13": 0.05, "H14": 0.04, "H15": -0.02, "H16": 0.01, "H17": -0.01, "H18": 0.0, "H19": 0.08, "H20": 0.01}, "mean_basin_volumes_Å3": {"Ru": 15.1, "C": 9.5, "H": 6.8}}, "ground_state": {"method": "r²SCAN+rVV10", "program": "our DFT code", "energy_above_hull_meV_per_atom": 161, "magnetic_order": "none"}, "notes_on_the_results": {"notes": ["The remaining notes are on the crystal's structure and ground state.", "Its volume ends 5% smaller than in the measured structure from which it began. The calculation leaves out thermal and zero-point expansion."]}, "run_times": {"this_property": ["Our DFT code, r²SCAN+rVV10 single point with Bader charges (80 atoms, 72 k-points): 1.7 min on 16 vCPUs (Intel Xeon)."]}}